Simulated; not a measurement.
{"formula": "ZnGeN2", "space_group": "Pna2_1", "property": "point defect", "of": {"defect": "Li on Zn's site"}, "method": {"name": "HSE06 supercell at one k-point, with the atoms held where r²SCAN left them after a search in PBEsol, and corrected for its size", "program": "VASP 6.6.1, with our DFT code for the band gap and the permittivities, and pydefect 0.10.1 for the correction", "known_error": "Only two deep acceptors' levels were checked, which were 0.06 and 0.13 eV deeper than measured; it binds localised holes less deeply than our study in r²SCAN, by up to 2 eV in the widest gaps."}, "notes": ["Charges from +1 to −1 were calculated, in a supercell of 64 atoms whose images lie 9.9 Å apart. There, at one k-point, VASP relaxed eight defect structures with PBEsol, and then, with r²SCAN, the best at each charge that the defect held. A relaxation stops, often at its first step in the second functional, once it is predicted to gain under 4 meV more in the first or 8 meV in the second, and that gain is counted. One that runs out of steps may have up to 50 meV left. The size correction (after Kumagai and Oba) uses a static permittivity of 9.6 to 10.5 by axis.", "Only the nearest neighbours are listed, so longer bonds may be left out.", "The remaining notes are on the crystal's structure and ground state.", "The gap in r²SCAN is typically 20 to 30% too narrow, by our tests."], "caution": "Some of these results are doubtful; see the notes after them.", "structure": {"cell": {"a": 5.447, "b": 6.425, "c": 5.187}, "sites": [["Zn", "4a", 0.0837, 0.1245, 0], ["Ge", "4a", 0.0766, 0.6254, 0.0009], ["N", "4a", 0.0661, 0.61, 0.3596], ["N", "4a", 0.0979, 0.1403, 0.393]], "relaxed_in": "r²SCAN", "starting_structure": "a measured one from the Crystallography Open Database"}, "values": {"host_band_gap_eV": 3.25, "stable_charges": [0, -1], "further_charges_may_be_stable": true, "transition_levels": [{"charges": "0/-1", "above_valence_band_eV": 0.36, "below_conduction_band_eV": 2.89}]}, "ground_state": {"method": "r²SCAN", "program": "our DFT code", "energy_above_hull_meV_per_atom": 0, "magnetic_order": "none"}, "notes_on_the_results": {"notes": ["VASP then ran HSE06 on two of the defect's structures and on the perfect cell, with the atoms held. Those are the states that were stable in r²SCAN or might become so, and the hybrid hasn't tested any other charge. The valence-band top is the perfect cell's highest level, moved by r²SCAN's step from its k-point to the true top, and the gap of 3.3 eV is HSE06's by our DFT code.", "As the Fermi level rises through the gap, the defect's charge goes from 0 to −1. (0/−1) lies 0.36 eV above the valence-band top and 2.89 eV below the conduction-band bottom. No positive state was found to be stable in the gap (but no starting structure put a second hole into the first one's distortion).", "Counting from the valence-band top, the study from r²SCAN's energies, in the same gap, has (0/−1) at 0.43 eV.", "At a charge of −1, it has 4 N at 2.02 to 2.06 Å, where Zn had 4 N at 2.04 Å. At a charge of 0, with one unpaired electron and 65% of the atoms' spin on one N, it has 4 N at 1.96 to 2.38 Å, where Zn had 4 N at 2.04 Å.", "The study in r²SCAN traps a hole 0.43 eV from the valence-band top, at a charge of 0. Methods can differ by half an eV or more on such a carrier, even on one structure.", "HSE06 often makes so wide a gap too narrow, by a few tenths of an eV or, in the widest, by over 2 eV, so levels may lie further from one edge or both than is given, and one just inside the true gap may be missed."]}, "run_times": {"this_property": ["Our DFT code, r²SCAN single point (16 atoms, 54 k-points): 8 s on 4 vCPUs (AMD EPYC).", "Our DFT code, HSE06 single point (16 atoms, 54 k-points): 57 s on 16 vCPUs (Intel Xeon).", "Our DFT code, r²SCAN single point with band energies (16 atoms, 108 k-points, bands at 4 k-points): 30 s on 4 vCPUs (Intel Xeon).", "Our DFT code, r²SCAN DFPT Γ-point phonons, permittivity and Born charges with their ground state (16 atoms, 96 k-points, 800-point k-mesh for the field's response in a reduced basis): 14 min on 16 vCPUs (AMD EPYC).", "pydefect, finite-size charge corrections, 12 runs: 2 to 3 s each on 4 vCPUs (AMD EPYC), summing to 27 s.", "Its runs, timed or not, include those on the perfect crystal, and the semilocal search for the defect's structures."]}}